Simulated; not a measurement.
{"formula": "SrF2", "space_group": "Fm-3m", "property": "vacancy", "of": {"defect": "F vacancy", "charge": 0}, "method": {"name": "r²SCAN supercell, relaxed in a fixed cell", "program": "dft", "known_error": "In 25 pure metals the vacancy's energy was 0.3 eV from the measured one on average and up to 1.1 eV off, and five vacancies other than O's in compounds with a gap were 0.2 to 1.1 eV too low; no alloy or metallic compound was checked, and of magnetic compounds only two oxides, whose O vacancies were 0.3 and 0.9 eV too high."}, "notes": ["It is in a supercell of 60 atoms that repeats every 10.8 Å.", "In the compound the chemical potential of F is at most its element's, and wherever it is lower, the vacancy costs less by as much.", "Only the neutral defect was calculated, though in a crystal with a gap a charged one may cost less.", "The remaining notes are on the crystal's structure and ground state.", "The gap of a halide in r²SCAN is typically 25 to 35% too narrow, by our tests."], "structure": {"cell": {"a": 5.791}, "sites": [["Sr", "4a", 0, 0, 0], ["F", "8c", 0.25, 0.25, 0.25]], "relaxed_in": "r²SCAN", "starting_structure": "a measured one from the Crystallography Open Database"}, "values": {"formation_energy_with_its_atom_put_in_its_element_eV": 6.93, "the_same_with_no_atom_moved_eV": 6.95, "element_as": "F₂ molecules", "change_of_net_moment_muB": 1.0}, "ground_state": {"method": "r²SCAN", "program": "dft", "energy_above_hull_meV_per_atom": 0, "magnetic_order": "none"}, "notes_on_the_results": {"notes": ["Relaxing moves the nearest atoms: 4 Sr by 0.04 Å outwards; 6 F by under 0.01 Å.", "The crystal's gap in r²SCAN is 7.60 eV, and the vacancy leaves 1.0 electrons in it, about 6.0 eV above the valence band. Its empty levels lie down to about 0.2 eV under the conduction band.", "A learned potential (PET-OMat) gave DFT its first guess, and found no other low minimum by pushing the atoms around this vacancy."]}, "run_times": {"this_property": ["The learned potential PET-OMat, relaxations of a supercell with a vacancy (59 atoms, 1 defect position): 25 s on 16 vCPUs (Intel Xeon).", "r²SCAN relaxation in a fixed cell, 3 runs (2×2×2 k-mesh): from 18 s (59 atoms, 5 steps) to 26 s (59 atoms, spin-polarised, 3 steps) on 16 vCPUs (AMD EPYC), summing to 63 s.", "r²SCAN single point, 4 runs (59 atoms, spin-polarised): from 19 s (2×2×2 k-mesh) to 47 s (3×3×3 k-mesh) on 16 vCPUs (AMD EPYC), summing to 1.8 min.", "r²SCAN single point, 2 runs (3 atoms): 4 s (160 k-points) and 5 s (540 k-points) on 4 vCPUs (AMD EPYC).", "Together these used 53 vCPU-minutes.", "Its runs, timed or not, include those on the perfect crystal, but not any shared ones behind its element's energy."]}}